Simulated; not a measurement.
{"formula": "Ba2BiGa11O20", "space_group": "Cm", "property": "refractive index and optical absorption", "method": {"name": "r²SCAN by independent particles, moved to HSE06's gap, without excitons, local fields, phonons or spin–orbit coupling", "program": "dft", "known_error": "In our tests on 54 crystals with direct gaps over 1.2 eV, it missed the refractive index measured below the gap by 3% on average, while Abbe numbers were about a quarter too high, and absorption near the edge was often only half the measured."}, "notes": ["If p, d or f levels of Bi form a band edge, spin–orbit coupling mixes them, which can brighten a weak or forbidden transition, though not one that parity forbids, and can shrink the spread between polarisations.", "The onsets share the error of HSE06's gap. In our tests on 56 compounds of Tl, Pb or Bi, HSE06 without spin–orbit coupling missed the measured gap by 0.5 eV on average, and was usually too wide.", "The remaining notes are on the crystal's structure and ground state.", "With spin–orbit coupling a gap in r²SCAN is usually too narrow, so it needn't be nearer the real one than the gap without."], "caution": "Some of these results are doubtful; see the notes after them.", "structure": {"cell": {"a": 15.676, "b": 11.733, "c": 5.117, "beta": 107.85}, "sites": [["Ba", "2a", -0.0015, 0, 0.0011], ["Ba", "2a", 0.2834, 0, 0.2497], ["Bi", "2a", 0.5721, 0, 0.6079], ["Ga", "2a", 0.7787, 0, 0.2637], ["Ga", "4b", 0.1376, 0.1376, 0.5957], ["Ga", "4b", 0.1493, 0.287, 0.0948], ["Ga", "4b", 0.2831, 0.3648, 0.7538], ["Ga", "4b", 0.4202, 0.2889, 0.4097], ["Ga", "4b", 0.4309, 0.1378, 0.9078], ["O", "2a", 0.1896, 0, 0.7205], ["O", "2a", 0.3872, 0, 0.7642], ["O", "2a", 0.7068, 0, 0.8669], ["O", "2a", 0.8423, 0, 0.6499], ["O", "4b", 0.0211, 0.133, 0.5879], ["O", "4b", 0.0479, 0.3679, 0.8837], ["O", "4b", 0.138, 0.1471, 0.2362], ["O", "4b", 0.2039, 0.2492, 0.8313], ["O", "4b", 0.2044, 0.3822, 0.3748], ["O", "4b", 0.3492, 0.3821, 0.1419], ["O", "4b", 0.3672, 0.2525, 0.6812], ["O", "4b", 0.4325, 0.1481, 0.2639]], "relaxed_in": "r²SCAN", "starting_structure": "a calculated one from the Materials Project"}, "values": {"refractive_index_at_long_wavelengths": 1.85, "electronic_permittivity": 3.41, "refractive_index_at_589_nm": 1.88, "refractive_index_at_589_nm_by_polarisation": {"along b": 1.87, "at 23° from a": 1.87, "at 41° from c": 1.89}, "birefringence_at_long_wavelengths": 0.016, "birefringence_at_589_nm": 0.016, "abbe_number": 38, "onset_of_direct_absorption_at_1_per_μm_eV": 5.01, "onset_above_band_gap_eV": 0.07, "onset_of_direct_absorption_at_10_per_μm_eV": 5.29, "direct_absorption_at_589_nm_per_μm": 0, "efficiency_of_an_ideal_solar_cell_0.5_μm_thick_by_direct_absorption_percent": 0.0}, "ground_state": {"method": "r²SCAN", "program": "dft", "energy_above_hull_meV_per_atom": 7, "magnetic_order": "none"}, "notes_on_the_results": {"notes": ["Every transition is moved up by 1.09 eV, which makes the least direct gap 4.96 eV, as in HSE06. The band gap in HSE06 is 4.94 eV, and without phonons nothing is absorbed between the two.", "The transition across r²SCAN's least direct gap, at Γ, is weak: its Kane energy 2|p|²/m is 0.49 eV, as a mean over polarisations. The first transition at that point whose mean Kane energy is 1 eV or more lies 0.22 eV higher.", "Some polarisation reaches 1 per μm at 4.98 eV, and at 5.15 eV all of them do, a spread of 0.17 eV. The first polarisation lies at 31° from a and the last at 6° from c, 71° apart.", "Up to 12 eV, the mean ε₂, smoothed by 0.1 eV, has peaks of 2.4 at 6.9 eV and 3.0 at 8.7 eV.", "Spin–orbit coupling, which is left out, narrows the least direct gap by 0.35 eV, and may move the onsets by as much.", "The remaining notes are on the crystal's structure and ground state.", "The ground state's band edges weren't searched for again with spin–orbit coupling, so its gap with that may be too wide.", "Without spin–orbit coupling, a wide gap in r²SCAN of an oxide of Bi is typically within about 10% of the measured edge of absorption."]}, "run_times": {"this_property": ["HSE06 single point with band energies (34 atoms, 12 k-points, bands at 3 k-points): 38 s on 16 vCPUs (AMD EPYC).", "r²SCAN single point with independent-particle optics (34 atoms, 40 k-points, 20-point k-mesh for the optics, 257 bands, k·p interpolation between the k-points): 66 s on 16 vCPUs (AMD EPYC).", "r²SCAN single point with independent-particle optics (34 atoms, 40 k-points, 1 k-point for the optics, 67 empty bands): 30 s on 16 vCPUs (AMD EPYC).", "Together these used 36 vCPU-minutes."]}}